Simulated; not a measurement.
{"formula": "FeTe2", "space_group": "Pnnm", "property": "relaxed structure and ground state", "method": {"name": "PBE", "program": "VASP 6.6.1", "in_general": "The crystal is relaxed with density functional theory in VASP, a plane-wave PAW code, using PBE, a GGA functional, with spin. DFT starts from a learned potential's guess (PET-MAD or PET-OMat) where that lies near the starting structure, and from the starting structure too where the guess goes far. A few collinear magnetic orders are tried wherever a moment survives, and the relaxation keeps the starting symmetry unless such an order lowers it. All this is at 0 K, for perfectly ordered crystals, without zero-point energy, spin–orbit coupling, a Hubbard U or long-range dispersion forces. VASP gives the energies, forces and stresses, and our own optimiser moves the atoms and the cell, with the stress corrected for the finite cutoff.", "caveats": ["Spin–orbit coupling, which is left out, may narrow or close this gap. In our tests on 257 tellurides, pooled over methods from PBE and r²SCAN to hybrids and G₀W₀, it took 0.2 eV off the gap in the median, and up to 0.6."]}, "structure": {"cell": {"a": 5.255, "b": 6.254, "c": 3.893}, "sites": [["Fe", "2a", 0, 0, 0], ["Te", "4g", 0.2276, 0.3613, 0]], "relaxed_in": "PBE", "starting_structure": "a calculated one from the Materials Project", "before_relaxation": {"space_group": "Pnnm", "cell": {"a": 5.244, "b": 6.243, "c": 3.874}, "sites": [["Fe", "2a", 0, 0, 0], ["Te", "4g", 0.2243, 0.3628, 0]]}}, "values": {"volume_Å3_per_atom": 21.32, "density_g_per_cm3": 8.07, "formation_energy_eV_per_atom": -0.173, "band_gap_eV": 0.07, "least_direct_gap_eV": 0.63, "magnetic_order": "none"}, "notes_on_the_results": {"notes": ["Relaxed FeTe₂: space group Pnnm, 6 atoms in the primitive cell, 21.32 Å³ per atom, 8.07 g/cm³", "Neighbours: Fe has 6 Te (2 at 2.56 and 4 at 2.57 Å) [FeTe₆ octahedron, angles 81 to 99°]. Te has 3 Fe (1 at 2.56 and 2 at 2.57 Å) and 1 Te at 2.96 Å. The shortest Fe–Fe distance is 3.89 Å.", "Formation energy: −0.173 eV per atom, from ferromagnetic bcc Fe (space group Im-3m) and trigonal Te (space group P3_121).", "Magnetism: no moments. No lower state came from starting with parallel or opposed spins.", "Band gap (PBE): 0.07 eV, indirect, from a point near k = (0.29, 0, 0) to the zone-boundary point k = (0, 0.5, 0.5). The least direct gap is 0.63 eV, at a point near k = (0.19, 0, 0). Spin–orbit coupling, which is left out, may narrow or close this gap. In our tests on 257 tellurides, pooled over methods from PBE and r²SCAN to hybrids and G₀W₀, it took 0.2 eV off the gap in the median, and up to 0.6. Here k is in the reciprocal axes of the conventional cell."]}, "run_times": {"this_calculation": ["The learned potential PET-OMat, first guess at the structure, which DFT may not use (6 atoms): 9 s on 4 vCPUs (AMD EPYC).", "VASP, PBE single point, 12 runs: from 19 s (6 atoms, 192 k-points) to 4.1 min (6 atoms, 160 k-points, spin-polarised, light settings) on 16 vCPUs, summing to 23 min.", "The learned potential PET-OMat, finite-difference Hessian to precondition DFT's relaxation (6 atoms): 9 s on 4 vCPUs (Intel Xeon).", "VASP, PBE relaxation (6 atoms, 160 k-points, 3 steps): 49 s on 16 vCPUs (Intel Xeon).", "VASP, PBE single point with band energies (6 atoms, 200 k-points, bands at 233 k-points): 74 s on 16 vCPUs (AMD EPYC).", "Together these used 6.8 vCPU-hours."]}}